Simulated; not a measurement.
{"formula": "CaLa2Cu", "space_group": "P4/mmm", "property": "Bader charges", "method": {"name": "r²SCAN, with Bader's analysis of the density", "program": "our DFT code", "known_error": "In our tests on over 100 crystals, our DFT code's and VASP's mean charges of an element differed by 0.01 e in the median, and by about 0.3 e at most, in perchlorates, where our DFT code's match a calculation with all the electrons."}, "notes": ["A Bader charge is not an oxidation state: in a salt it's usually smaller, and in an alloy it also counts how the atoms share the space.", "Our own script averages the atoms' charges, and gives any maximum of the density on a bond between two like atoms of a non-metal or metalloid to those atoms.", "Electrons between the atoms, as in an electride, count as an atom's unless the density has a maximum there."], "structure": {"cell": {"a": 3.759, "c": 9.371}, "sites": [["Ca", "1a", 0, 0, 0], ["La", "2h", 0.5, 0.5, 0.3301], ["Cu", "1b", 0, 0, 0.5]], "relaxed_in": "r²SCAN", "starting_structure": "a calculated one from the Alexandria database"}, "values": {"mean_charges_e": {"Ca": 0.99, "La": 0.32, "Cu": -1.63}, "mean_basin_volumes_Å3": {"Ca": 23.4, "La": 39.9, "Cu": 29.1}}, "ground_state": {"method": "r²SCAN", "program": "our DFT code", "energy_above_hull_meV_per_atom": 53, "magnetic_order": "none"}, "run_times": {"this_property": ["Our DFT code, r²SCAN single point with Bader charges (4 atoms, 1,620 k-points): 28 s on 4 vCPUs (Intel Xeon)."]}}